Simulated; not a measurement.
{"formula": "Na2BeSiO4", "space_group": "P2_1/c", "property": "self-trapping of a carrier as a small polaron", "of": {"carrier": "electron"}, "method": {"name": "r²SCAN supercell at one k-point, searched from several distortions in PBEsol, with the carrier's self-interaction avoided by taking its energy from an orbital of the distorted, neutral cell and its forces from a run with a twentieth of it", "program": "VASP 6.6.1, with our DFT code for the permittivities", "known_error": "In 34 cases in oxides and halides, of which only three were free holes, it agreed with measurement on whether a carrier traps itself."}, "notes": ["A starting distortion around a single atom was calculated for Na, and for no other element.", "Only a few of the crystal's bonds and sites were distorted, so a trap elsewhere isn't ruled out.", "The remaining notes are on the crystal's structure and ground state.", "The gap in r²SCAN is typically 20 to 30% too narrow, by our tests."], "values": {"trapping_energy_eV": 0.0}, "structure": {"cell": {"a": 7.023, "b": 4.938, "c": 9.896, "beta": 90.03}, "sites": [["Na", "4e", 0.0015, 0.2097, 0.1102], ["Na", "4e", 0.2642, 0.6837, 0.1397], ["Be", "4e", 0.499, 0.6582, 0.412], ["Si", "4e", 0.278, 0.156, 0.3419], ["O", "4e", 0.0605, 0.2354, 0.3756], ["O", "4e", 0.3143, 0.6635, 0.8787], ["O", "4e", 0.3174, 0.207, 0.1807], ["O", "4e", 0.4385, 0.168, 0.9254]], "relaxed_in": "r²SCAN", "starting_structure": "a calculated one from the Materials Project"}, "ground_state": {"method": "r²SCAN", "program": "our DFT code", "energy_above_hull_meV_per_atom": 0, "magnetic_order": "none"}, "notes_on_the_results": {"notes": ["The supercell has 128 atoms, and its images lie 12.1 Å apart. In that cell, at one mean-value k-point, away from Γ, VASP relaxed three starting distortions with PBEsol, in which none bound the electron, and then the likeliest of them with r²SCAN. In r²SCAN, at that k-point, the undistorted cell's lowest empty orbital is 51% on O and 40% on Na, counting only what lies within spheres about the atoms, which would miss much of it if it is s-like.", "No self-trapped electron was found. From the likeliest starting structure it spread too far to count as localised in both functionals, even when the forces that it exerts on the atoms were artificially increased. So the trapping energy is given as 0. A large polaron, wider than the cell, isn't ruled out."]}, "run_times": {"this_property": ["Our DFT code, r²SCAN single point (32 atoms, 32 k-points): 15 s on 4 vCPUs (Intel Xeon 6975P-C).", "Our DFT code, r²SCAN DFPT Γ-point phonons, permittivity and Born charges with their ground state (32 atoms, 32 k-points, further k-points of its own for the field's response): 40 s on 16 vCPUs (AMD EPYC).", "pydefect, finite-size charge corrections: 3 s on 4 vCPUs (AMD EPYC)."]}}